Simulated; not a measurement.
{"formula": "RbTl2BrF2", "space_group": "P2_1/m", "property": "spin–orbit splittings at the band edges", "method": {"name": "r²SCAN with spin–orbit coupling", "program": "dft", "known_error": "In our tests on 11 semiconductors with no atom heavier than tellurium, r²SCAN's split-off energies were typically 5% under the measured ones (in Carrier and Wei, arXiv:cond-mat/0403409), while its gaps are usually too narrow, and its spin splittings have had only one test against measurement (Sakano et al., arXiv:1205.3005)."}, "notes": ["The bands, and so the gap, were made self-consistent with spin–orbit coupling, with no atom moved.", "The crystal has an inversion, which with time reversal keeps every level twofold, so no band's spins are split.", "Coordinates of k are in the reciprocal axes of the conventional cell.", "The remaining notes are on the crystal's structure and ground state.", "Without spin–orbit coupling, the gap in r²SCAN+rVV10 of a halide of Tl or Pb is typically about 10% too narrow.", "With spin–orbit coupling a gap in r²SCAN+rVV10 is usually too narrow, so it needn't be nearer the real one than the gap without."], "values": {"r²SCAN_gap_without_the_coupling_eV": 3.41, "r²SCAN_gap_with_the_coupling_eV": 3.23, "valence_top_at": "zone-boundary point k = (0.5, 0, −0.5)", "conduction_bottom_at": "near k = (0, 0.21, 0.5)", "valence_spin_splitting_meV": 0, "valence_spin_splitting_coefficient_α_eV_Å": 0, "conduction_spin_splitting_meV": 0, "conduction_spin_splitting_coefficient_α_eV_Å": 0}, "structure": {"cell": {"a": 7.223, "b": 6.221, "c": 7.411, "beta": 105.56}, "sites": [["Rb", "2e", 0.1776, 0.25, 0.4536], ["Tl", "2e", 0.0786, 0.25, 0.9522], ["Tl", "2e", 0.5949, 0.25, 0.162], ["Br", "2e", 0.656, 0.25, 0.7163], ["F", "4f", 0.1409, 0.509, 0.7376]], "relaxed_in": "r²SCAN+rVV10", "starting_structure": "a calculated one from the Alexandria database"}, "ground_state": {"method": "r²SCAN+rVV10", "program": "dft", "energy_above_hull_meV_per_atom": 18, "magnetic_order": "none"}, "notes_on_the_results": {"notes": ["Without the coupling, neither edge is a threefold level that lies clear of the other bands, so no split-off energy is given."]}, "run_times": {"this_property": ["r²SCAN single point, 2 runs (12 atoms): 8 s (30 k-points) and 24 s (120 k-points) on 4 vCPUs (Intel Xeon).", "r²SCAN single point with band energies (12 atoms, 30 k-points, bands at 92 k-points): 7 s on 16 vCPUs (Intel Xeon).", "r²SCAN single point with band energies, 2 runs (12 atoms, 30 k-points): 18 s (bands at 23 k-points) and 23 s (bands at 40 k-points) on 4 vCPUs (Intel Xeon).", "r²SCAN+SOC single point with band energies (12 atoms, 30 k-points, with a search for the band edges over many further k-points): 14 s on 16 vCPUs (Intel Xeon).", "Together these used 10 vCPU-minutes."]}}